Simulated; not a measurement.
{"formula": "CaCu2O4", "space_group": "I4_1/a", "property": "a calculation that gave no result", "of": {"calculation": "a search for hops in a learned potential", "settings": {"ion": "O", "by": "interstitial"}}, "method": {"name": "a search for hops in a learned potential, for the crystal as relaxed in r²SCAN", "program": "UPET 0.3.1, and the DFT code"}, "notes": ["The remaining notes are on the crystal's structure and ground state.", "In our tests on oxides and fluorides of Cu or Ag that is beyond divalent, the gap in r²SCAN was typically 45 to 65% narrower than HSE06's, which may itself be too wide."], "caution": "The crystal's structure or ground state is in some doubt; see the notes after the results.", "structure": {"origin_choice": 2, "cell": {"a": 5.706, "c": 9.391}, "sites": [["Ca", "4a", 0, 0.25, 0.125], ["Cu", "8d", 0, 0, 0.5], ["O", "16f", 0.1423, 0.0246, 0.3257]], "relaxed_in": "r²SCAN", "starting_structure": "a calculated one from the Materials Project"}, "ground_state": {"method": "r²SCAN", "program": "dft", "energy_above_hull_meV_per_atom": 0, "magnetic_order": "none"}, "notes_on_the_results": {"notes": ["No barrier is given for interstitial O, since the search in the learned potential failed to reach the saddle of a hop that may decide the barrier, and a second search, in PET-OMat, gave no sound path either. So DFT had no sound path to calculate. The search ran in the learned potential PET-MAD, in a supercell of 56 atoms that repeats every 8.1 Å, with the crystal's lattice held. The interstitial and its saddles were then relaxed again in a cell of 224 atoms (14.8 Å), whose energies are given. The potential has no notion of charge. The interstitial can rest in several forms. Form A is at (0.24, 0.02, 0.05), with 1 Cu at 1.79 Å and 1 O at 1.36 Å. Form B, which is 0.11 eV higher, is at (0.41, 0.04, 0.74), with 1 Cu at 1.79 Å and 1 O at 1.36 Å. Form C, which is 0.27 eV higher, is at (0.18, 0.18, 0.30), with 2 Ca at 2.20 Å and 1 O at 1.35 Å. Energies are counted from the interstitial's lowest form. The interstitial's lowest hops are one from form B to form B, in which 2 atoms move, but not in step, by 2.81 and 0.91 Å, with its saddle at 0.38 eV; one from form A to form C, of 0.91 Å, at 0.53 eV; one from form B to form C, in which 2 atoms move together, by 0.91 and 0.91 Å, at 0.82 eV; one from form A to form B, of 0.91 Å, at 0.83 eV; one from form B to form C, in which 2 atoms move together, by 2.53 and 0.91 Å, at 1.32 eV. Of 40 candidate hops, 12 were followed to a saddle. The search dropped 6 of the 40 beforehand, for lying over about 5 eV halfway or for sliding to another resting place. As the potential relaxes them, without DFT, the hops that it followed to a saddle cross the crystal in the ab plane at 1.32 eV, which is at best an upper limit. That figure doesn't count as a value. Halfway along, and roughly relaxed by the potential in the smaller cell, 2 hops whose saddles weren't reached lie at 0.53 eV and 0.61 eV. The search broke down there, so that is no result. Their bands had their highest images at 1.63 eV and 12.71 eV when given up, which is no result either. The search was then repeated with PET-OMat as the potential. As the potential relaxes them, without DFT, the hops that it followed to a saddle cross the crystal along a, or along a like direction in a separate row at 1.07 eV, which is at best an upper limit. That figure doesn't count as a value. Halfway along, and roughly relaxed by the potential in the smaller cell, one hop whose saddle wasn't reached lies at 0.81 eV. The search broke down there, so that is no result. Its band had its highest image at 4.72 eV when given up, which is no result either. Every barrier, place, length and energy here, but the perfect crystal's, comes from structures that the learned potential relaxed and DFT didn't. Fixed settings of the search for hops, unless a run says otherwise: BFGS relaxes the defect's forms to 0.015 eV/Å or for 150 steps, whichever comes first. Each hop is first relaxed halfway along, in up to 5 of the roomiest ways past the atoms in between. Only hops that may bear on a barrier, and a few more, get a band, by one of those ways. Another way gets one only if its middle lies below that band's top, so a lower way can be missed. A band starts with 5 to 9 images between its ends, and has springs of 1 eV/Å² and the improved tangent. FIRE moves it to 0.3 eV/Å or for 25 steps, and then, with its top image climbing and looser limits for the others, to 0.04 eV/Å or for 80 steps. A band that passes a resting place is split there. A top image that hasn't settled is then moved on its own, by BFGS. A hop is given up if its ends relax to other places, if over 0.12 eV/Å is left on its top image, or if an atom jumps over 2.2 Å between images. In a larger cell BFGS relaxes each form and saddle to 0.01 eV/Å or for 110 steps, with a saddle kept from moving along its unstable mode, or along its band if none is found. It counts as lost there if its fastest atom's distance to one of its 4 nearest neighbours changes by over 0.3 Å. Any band still running 120 minutes into the search is stopped, and so is any relaxation at 180 minutes. Fixed settings of the denser bands in PET-MAD: up to 12 hops that still have no saddle, and may decide the easiest path or the barrier that was asked for, get such bands from two starts, and keep the lower. Those have 7 to 35 images between their ends, whatever number the run has set, and springs of 5 eV/Å². FIRE moves them whole for up to 250 steps, and only then do their top images climb, by BFGS. They are given up 220 minutes into the search, and in this potential the search's other two limits on time are 180 minutes longer than usual. Within one search, any second potential only recalculates the energies, with no atom moved, and its figures aren't given here.", "The remaining notes are on the crystal's structure and ground state.", "Learned potentials relaxed some other structures of this formula and put them higher, and DFT didn't calculate them, so one may still be lower."]}, "run_times": {"this_calculation": ["The learned potential PET-MAD, relaxations and nudged elastic bands for an interstitial's hops, then single points of the smaller cell in PET-OMat (57 atoms, at least 12 paths, minima and saddles relaxed again with 225 atoms): 4.2 h on 16 vCPUs (AMD EPYC).", "The learned potential PET-OMat, relaxations and nudged elastic bands for an interstitial's hops, then single points of the smaller cell in PET-MAD (57 atoms, at least 19 paths, minima and saddles relaxed again with 225 atoms): 3.1 h on 16 vCPUs (AMD EPYC).", "Together these used 116 vCPU-hours."]}}